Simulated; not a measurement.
{"formula": "Dy4NiGa12", "space_group": "Im-3m", "property": "orbital make-up of the electronic states", "method": {"name": "r²SCAN, with Löwdin's projections of the states", "program": "our DFT code", "known_error": "In our tests on 61 crystals, our DFT code and VASP agreed within 0.05 eV on a centre and 1 point on a share nine times in ten, but another choice of orbitals often changes a share by 10 to 60% of itself, and typically moves a centre by 0.1 eV, or by 0.3 for an early metal's d and 0.7 for a metal's p."}, "notes": ["Our DFT code projects the states on free atoms' orbitals, made orthogonal by Löwdin's method, and our own script averages over energy, so counts and shares are approximate.", "A shell's centre is the mean energy of the middle 80% of its filled states, over all its element's atoms, and its marks are the means around their 10% and 90% points. Its count includes its share of the bonds, so a formally empty shell has one too.", "Energies are from the Fermi level, and states are counted down to −12 eV, or −17 for Dy 5d, Ga 4s and Ga 4p. A shell may have gaps between its marks, so its centre is a mean and needn't be a level. Weight in a distant band can pull a mark far out, and the centre too.", "Densities of states are of both spins, and are converged to about 5%, except beside narrow peaks and in dips. Those at the Fermi level are averaged over about 0.1 eV, so beside a steep edge they take in its tail.", "The rest of the states lies in shells that aren't named, such as most elements' outer s, or in no orbital, as between the atoms. Most metals' empty p shells aren't projected on, so their neighbours' counts and shares take in part of that weight.", "The d shell of Dy is wide enough to take in part of the neighbours' states, so its weight in the filled states and at the Fermi level can be too high.", "The remaining notes are on the crystal's structure and ground state.", "Dy is calculated as trivalent, with its 4f electrons held in the core, so their moment and levels are left out. Its PAW file is pslibrary's, regenerated with an added f projector that was set by agreement with VASP."], "structure": {"cell": {"a": 8.499}, "sites": [["Dy", "8c", 0.25, 0.25, 0.25], ["Ni", "2a", 0, 0, 0], ["Ga", "12d", 0.25, 0, 0.5], ["Ga", "12e", 0.2879, 0, 0]], "relaxed_in": "r²SCAN", "starting_structure": "a calculated one from the Materials Project"}, "values": {"filled_shells": {"Dy 5d": {"electrons_per_atom": 2.4, "centre_eV": -2.89, "lower_mark_eV": -7.1, "upper_mark_eV": -0.7}, "Ni 3d": {"electrons_per_atom": 8.9, "centre_eV": -2.35, "lower_mark_eV": -3.5, "upper_mark_eV": -1.3}, "Ga 4s": {"electrons_per_atom": 1.1, "centre_eV": -6.45, "lower_mark_eV": -9.8, "upper_mark_eV": -2.5}, "Ga 4p": {"electrons_per_atom": 2.0, "centre_eV": -3.49, "lower_mark_eV": -8.3, "upper_mark_eV": -0.9}}, "states_at_the_fermi_level_per_eV_per_atom": 0.17, "mean_states_per_eV_per_atom_in_ranges_from_the_fermi_level": {"−1.5 to 0 eV": 0.38, "−0.3 to 0 eV": 0.22, "0 to 0.3 eV": 0.26, "0 to 1.5 eV": 0.35}, "shares_at_the_fermi_level_percent": {"Ga 4p": 42, "Dy 5d": 28, "Ga 4s": 20, "Ni 3d": 6, "the rest": 4}, "states_at_the_fermi_level_per_eV_per_atom_of_its_element": {"Dy 5d": 0.2, "Ni 3d": 0.17, "Ga 4s": 0.049, "Ga 4p": 0.1}}, "ground_state": {"method": "r²SCAN", "program": "our DFT code", "energy_above_hull_meV_per_atom": 14, "magnetic_order_without_4f_moments": "none"}, "notes_on_the_results": {"notes": ["Within 1.5 eV of the Fermi level the density of states, per eV and atom and averaged over about 0.1 eV, is highest (0.59) at −1.15 eV. Within 1.5 eV of the Fermi level it is lowest (0.16) at −0.05 eV."]}, "run_times": {"this_property": ["Our DFT code, r²SCAN single point with density of states (17 atoms, 6×6×6 k-mesh, 11×11×11 k-mesh for the density of states): 24 s on 16 vCPUs (AMD EPYC)."]}}